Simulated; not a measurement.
{"formula": "HfSiP", "space_group": "P4/nmm", "property": "electric field gradients and quadrupole couplings", "method": {"name": "r²SCAN", "program": "dft", "known_error": "In our tests on 74 crystals, 83 quadrupole couplings of various elements lay typically 10% from the measured ones, and within 25% four times in five, though small ones can be far off."}, "notes": ["The gradients are for atoms at rest. Vzz is the tensor's principal value of largest size. A coupling is the size of eQVzz/h, for the isotope's tabulated quadrupole moment Q (Stone, IAEA, INDC(NDS)-0833, 2021).", "Spin–orbit coupling is left out, which can move the gradients at and beside Hf. In our tests it moved some heavy elements' by next to nothing, and Bi's in Bi₂Se₃ by over half."], "caution": "Some of these results are doubtful; see the notes after them.", "structure": {"origin_choice": 2, "cell": {"a": 3.514, "c": 8.11}, "sites": [["Hf", "2c", 0.25, 0.25, 0.2738], ["Si", "2a", 0.75, 0.25, 0], ["P", "2c", 0.25, 0.25, 0.6153]], "relaxed_in": "r²SCAN", "starting_structure": "a calculated one from the Alexandria database"}, "values": {"sites": {"Hf": {"Vzz_1e21_V_per_m2": 6.16, "asymmetry": 0.0, "Vzz_axis": "along c (towards a neighbouring P)", "isotope": "177Hf", "quadrupole_coupling_size_MHz": 502, "highest_NQR_line_MHz": 108}, "Si": {"Vzz_1e21_V_per_m2": -4.69, "asymmetry": 0.0}, "P": {"Vzz_1e21_V_per_m2": 2.32, "asymmetry": 0.0}}}, "ground_state": {"method": "r²SCAN", "program": "dft", "energy_above_hull_meV_per_atom": 139, "magnetic_order": "none"}, "notes_on_the_results": {"notes": ["At Si and P, a coarser mesh of k-points may change the gradient by up to a quarter, or by 0.04 × 10²¹ V/m² where it is small."]}, "run_times": {"this_property": ["r²SCAN single point with electric field gradients (6 atoms, 3,920 k-points): 14 s on 16 vCPUs (Intel Xeon).", "r²SCAN single point with electric field gradients (6 atoms, 1,960 k-points): 26 s on 4 vCPUs (Intel Xeon).", "Together these used 5.5 vCPU-minutes."]}}